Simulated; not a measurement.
{"formula": "Pd2Pt5Ag", "space_group": "Pbam", "property": "electric field gradients and quadrupole couplings", "method": {"name": "r²SCAN", "program": "our DFT code", "known_error": "These runs use's own PAW data, which differ from the ground state's."}, "notes": ["The gradients are for atoms at rest. Vzz is the tensor's principal value of largest size. A coupling is the size of eQVzz/h, for the isotope's tabulated quadrupole moment Q (Stone, IAEA, INDC(NDS)-0833, 2021). A site's number counts its element's sites in the structure's order.", "Spin–orbit coupling is left out, which can move the gradients at and beside Pt. In our tests it moved some heavy elements' by next to nothing, and Bi's in Bi₂Se₃ by over half."], "caution": "Some of these results are doubtful; see the notes after them.", "values": {"sites": {"Pd": {"Vzz_1e21_V_per_m2": 1.84, "asymmetry": 0.12, "isotope": "105Pd", "quadrupole_coupling_size_MHz": 29.4, "highest_NQR_line_MHz": 8.78}, "Pt1": {"Vzz_1e21_V_per_m2": -2.95, "asymmetry": 0.95, "Vzz_axis": "at 69° to its shortest bond (to Pt)"}, "Pt2": {"Vzz_1e21_V_per_m2": 1.98, "asymmetry": 1.0}, "Pt3": {"Vzz_1e21_V_per_m2": -3.63, "asymmetry": 0.19, "Vzz_axis": "at 71° to its shortest bond (to Pt)"}, "Ag": {"Vzz_1e21_V_per_m2": 0.89, "asymmetry": 0.81}}}, "structure": {"cell": {"a": 5.584, "b": 11.26, "c": 3.912}, "sites": [["Pd", "4g", 0.2436, 0.3774, 0], ["Pt", "2b", 0, 0, 0.5], ["Pt", "4g", 0.236, 0.1302, 0], ["Pt", "4h", 0.013, 0.7488, 0.5], ["Ag", "2d", 0, 0.5, 0.5]], "relaxed_in": "r²SCAN", "starting_structure": "a calculated one from the Alexandria database"}, "ground_state": {"method": "r²SCAN", "program": "our DFT code", "energy_above_hull_meV_per_atom": 33, "magnetic_order": "none"}, "notes_on_the_results": {"notes": ["At Pt2, a coarser mesh of k-points changes the gradient by 6%.", "By Löwdin's projections in our DFT code, Pt1's d orbitals hold 9.00 electrons, and dxy + dx²−y² − (dxz + dyz)/2 − dz² is −0.12, with z along the axis of Vzz; Pt2's d orbitals hold 8.98 electrons, and dxy + dx²−y² − (dxz + dyz)/2 − dz² is +0.06, with z along the axis of Vzz; Pt3's d orbitals hold 8.98 electrons, and dxy + dx²−y² − (dxz + dyz)/2 − dz² is −0.11, with z along the axis of Vzz. These counts move charge from anions to cations, so they compare only between sites with like neighbours, and to about 0.03 electron. A positive imbalance makes Vzz more positive, but uneven p orbitals, which aren't counted, often outweigh it.", "The gradient at Pd, Pt1, Pt2 and Pt3 is what is left of large parts that cancel. In our repeats of gradients over 0.3 × 10²¹ V/m² that passed our other checks, our DFT code's and VASP's sizes differed by over a quarter at 3 of 36 sites of Pd.", "At Pd and Ag, a coarser mesh of k-points may change the gradient by up to a quarter, or by 0.04 × 10²¹ V/m² where it is small.", "We haven't compared a gradient at Pt1, Pt2 and Pt3 with measurement, so the known error doesn't cover it.", "Where the asymmetry is near 1, Vzz's sign and axis say little."]}, "run_times": {"this_property": ["Our DFT code, r²SCAN single point with electric field gradients (16 atoms, 704 k-points): 2.0 min on 4 vCPUs (Intel Xeon).", "Our DFT code, r²SCAN single point with electric field gradients on a coarser k-mesh as a check (16 atoms, 378 k-points): 59 s on 4 vCPUs (Intel Xeon).", "Our DFT code, r²SCAN single point (16 atoms, 378 k-points): 54 s on 16 vCPUs (Intel Xeon).", "Together these used 26 vCPU-minutes."]}}